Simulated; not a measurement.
{"formula": "Ca3P2F", "space_group": "C2/c", "property": "orbital make-up of the electronic states", "method": {"name": "r²SCAN, with Löwdin's projections of the states", "program": "our DFT code", "known_error": "In our tests on 61 crystals, our DFT code and VASP agreed within 0.05 eV on a centre and 1 point on a share nine times in ten, but another choice of orbitals often changes a share by 10 to 60% of itself, and typically moves a centre by 0.1 eV, or by 0.3 for an early metal's d and 0.7 for a metal's p."}, "notes": ["Our DFT code projects the states on free atoms' orbitals, made orthogonal by Löwdin's method, and our own script averages over energy, so counts and shares are approximate.", "A shell's centre is the mean energy of the middle 80% of its filled states, over all its element's atoms, and its marks are the means around their 10% and 90% points. Its count includes its share of the bonds, so a formally empty shell has one too.", "What a shell has below the lowest energy that is counted, as in the 2s bands of N, O and F, is left out, so its count can be short.", "Energies are from the valence-band top, and states are counted down to −12 eV. A shell may have gaps between its marks, so its centre is a mean and needn't be a level. Weight in a distant band can pull a mark far out, and the centre too.", "The shares of the highest filled and the lowest empty state are means over any states that are degenerate with them. Those within 0.3 eV can differ, since a flatter band nearby can outweigh that state.", "The rest of the states lies in shells that aren't named, such as most elements' outer s, or in no orbital, as between the atoms. Most metals' empty p shells aren't projected on, so their neighbours' counts and shares take in part of that weight.", "The empty d shell of Ca is projected on for the shares, and not for the counts.", "The d shell of Ca is wide enough to take in part of the neighbours' states, so its weight in the filled states can be too high.", "The remaining notes are on the crystal's structure and ground state.", "The gap in r²SCAN is typically 20 to 30% too narrow, by our tests."], "structure": {"cell": {"a": 5.886, "b": 13.598, "c": 13.561, "beta": 100.15}, "sites": [["Ca", "4e", 0, 0.0003, 0.25], ["Ca", "4e", 0, 0.6169, 0.25], ["Ca", "8f", 0.1826, 0.3132, 0.3743], ["Ca", "8f", 0.2417, 0.0844, 0.0149], ["P", "8f", 0.1494, 0.1936, 0.8176], ["P", "8f", 0.2384, 0.107, 0.4253], ["F", "8f", 0.2079, 0.4973, 0.3371]], "relaxed_in": "r²SCAN", "starting_structure": "a calculated one from the Alexandria database"}, "values": {"filled_shells": {"P 3p": {"electrons_per_atom": 4.7, "centre_eV": -1.43, "lower_mark_eV": -3.1, "upper_mark_eV": -0.4}, "F 2p": {"electrons_per_atom": 5.8, "centre_eV": -6.46, "lower_mark_eV": -6.7, "upper_mark_eV": -6.1}}, "shares_within_0.3_eV_of_the_valence_band_top_percent": {"P 3p": 75, "Ca 3d": 21, "the rest": 3}, "shares_within_0.3_eV_of_the_conduction_band_bottom_percent": {"Ca 3d": 41, "P 3p": 36, "the rest": 22}, "shares_of_the_highest_filled_state_percent": {"P 3p": 78, "Ca 3d": 20, "the rest": 2}, "shares_of_the_lowest_empty_state_percent": {"Ca 3d": 44, "P 3p": 34, "the rest": 21}}, "ground_state": {"method": "r²SCAN", "program": "our DFT code", "energy_above_hull_meV_per_atom": 73, "magnetic_order": "none"}, "run_times": {"this_property": ["Our DFT code, r²SCAN single point with density of states, 2 runs (24 atoms, 75 k-points, 605-point k-mesh for the density of states): 72 to 83 s each on 16 vCPUs (AMD EPYC).", "Of these, the runs added for the analysis of the shells (methods run: r²SCAN) used 22 vCPU-minutes.", "Of these, the runs added for the analysis of the band edges (methods run: r²SCAN) used 19 vCPU-minutes.", "A calculation may also rest on runs that weren't added for it."]}}